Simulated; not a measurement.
{"formula": "SrFe3(CO3)4", "space_group": "R3", "property": "band gap", "method": {"name": "HSE06, without phonons or spin–orbit coupling", "program": "dft", "known_error": "In our tests on 44 magnetic insulators of 3d metals, HSE06 missed the measured gap, mostly an edge of absorption, by 0.7 eV on average, and was usually too wide."}, "notes": ["Whether the gap is direct is judged in the zone of the magnetic cell, which is twice as large as the crystal's primitive cell and folds its bands.", "Excitations within a partly filled d shell can absorb light far below this gap.", "The remaining notes are on the crystal's structure and ground state.", "r²SCAN+U can choose the wrong magnetic order, or give one to a crystal that really has none.", "With a U, an order of the d orbitals can distort a crystal far more than it really does."], "caution": "The crystal's structure or ground state is in some doubt; see the notes after the results.", "values": {"band_gap_eV": 3.8, "gap_type": "indirect, but nearly direct", "least_direct_gap_eV": 3.82, "sizes_of_the_largest_moments_within_atomic_spheres_μB": {"Fe": 3.47}}, "structure": {"cell": {"a": 9.673, "c": 8.084}, "sites": [["Sr", "3a", 0, 0, 0], ["Fe", "9b", 0.008, 0.5469, 0.0236], ["C", "3a", 0, 0, 0.527], ["C", "9b", 0.1232, 0.3361, 0.8605], ["O", "9b", 0.0017, 0.1934, 0.206], ["O", "9b", 0.016, 0.5959, 0.5452], ["O", "9b", 0.1219, 0.4435, 0.5], ["O", "9b", 0.134, 0.1323, 0.5274]], "relaxed_in": "r²SCAN+U (U = 2.5 eV on Fe)", "starting_structure": "a calculated one from the Alexandria database"}, "ground_state": {"method": "r²SCAN+U", "program": "dft", "energy_above_hull_meV_per_atom": 27, "band_gap_eV": 3.15, "magnetic_order": "antiferromagnetic"}, "notes_on_the_results": {"notes": ["The remaining notes are on the crystal's structure and ground state.", "The crystal's relaxation began in space group R32 with 20 atoms in the primitive cell, and didn't keep that symmetry."]}, "run_times": {"this_property": ["HSE06 single point with band energies (40 atoms, 12 k-points, bands at 7 k-points, spin-polarised): 4.9 min on 16 vCPUs (AMD EPYC)."]}}